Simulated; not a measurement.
{"subject": "Diffusion of C along the Σ13 (510)[001] symmetric tilt boundary of W (bcc)", "series": ["Solutes and the host's own atoms diffusing along the Σ13 (510)[001] symmetric tilt boundary of W (bcc), in which the moving element changes", "Diffusion of C along grain boundaries of W (bcc), in which the boundary changes", "Diffusion of C along the Σ13 (510)[001] symmetric tilt boundary of metals, in which the host changes"], "method": "Plane-wave PAW r²SCAN, at a cutoff of 390 eV, with no spin–orbit coupling, zero-point energy, tunnelling or entropy. The periodic cell has 126 sites and one defect, 9.4 Å from its images. Its size is fixed, as are the atoms at its second boundary, 13.3 Å away. The perfect crystal's cell has 128 sites, and meshes that are about as dense. A learned potential proposed the defect's forms and the hops between them, some of several atoms at once, within about 4.5 Å of the boundary. An optimiser of ours then relaxed on r²SCAN's forces the forms that might be lowest, and the forms and saddles of the lowest routes, aiming at 0.03 eV/Å, on 6 k-points and with a Gaussian smearing of 0.25 eV. Those runs had no spin. Hops in which atoms pass from site to site in a ring round the cell were left out. Each relaxed hop was traced from end to end, in steps that move no atom by more than about 1 Å, so a short one may have no points but its ends and its top. No frequencies were calculated. Each energy is a single point on 30 k-points, with a search for lower electronic states, extrapolated from a smearing of 0.15 eV. There the program solves a few k-points and interpolates to the rest, and the search's trials take a coarser mesh. The other methods are such single points on r²SCAN's deciding structures, on 30 k-points, scaled to their own volume of W: PBEsol (390 eV, lengths × 0.9952) and RPBE (390 eV, lengths × 1.0091). Lengths, charges and moments are r²SCAN's. A route is a chain of hops that carries C on without end, at least partly along the named direction, and its migration barrier is its highest point over that defect's lowest form. Each activation energy counts from the lowest state in its own cell, so where the boundary binds the mover it can have a higher one than the crystal and still carry more. An activation energy adds the cost of forming that defect from the lowest state of C in the same cell, with the host's atoms taken from or given to the perfect crystal. C was made to travel only as an interstitial.", "known_errors": "In random cases without a gap, a second search, twice as hard and on another potential, changed the easiest direction's value by 0.03 eV on average (2% of the mean value), and by over 0.1 eV in 4 of 32, and the other direction's by 0.02 eV on average (1% of the mean value), and by over 0.1 eV in 3 of 32. In tests, mostly of metals' grain boundaries, a new search in a cell of about twice the area changed the easiest direction's value by 0.15 eV on average (8% of the mean value), and by over 0.1 eV in 7 of 12, and the other direction's by 0.13 eV on average (6% of the mean value), and by over 0.1 eV in 3 of 11. One ordered boundary or interface at 0 K isn't a real one, which is more disordered and has many routes.", "lab_check": "This sort missed its lab check, of activation energies in metals. Differences between guests in one metal were off by 0.41 eV, or 148% of their measured size. Differences between metals' self-diffusion were off by 0.50 eV, or 54% of their measured size. Most guests' measurements are of the triple product, which includes segregation, and were compared with the route's top over the guest in the perfect crystal. The median of three of our higher-energy boundaries stood for a polycrystal. Each was taken in its easiest direction, though a real polycrystal needs the harder ones too.", "clean_boundary": {"method": "r²SCAN", "crystal": "bcc", "sigma": 13, "disorientation_deg": 22.62, "energy_J_m2": 2.472, "excess_volume_A": 0.27, "work_of_separation_J_m2": 5.96, "roomiest_hole_radius_A": 2.35, "roomiest_hole_radius_in_the_bulk_A": 1.77, "repeat_in_coincidence_cells": 1, "found_by": "A search of 2,259 trials on interatomic potentials, ranked by the learned PET-MAD, varied the grains' slide, the boundary's number of atoms and its repeat, at the crystal's composition. r²SCAN relaxed the lowest candidates, and this is the lowest of those that ended soundly, or the simplest that ties with it."}, "in_the_perfect_crystal": [{"defect": "C on a site", "searched": {"PET-MAD": {"starts": 5, "forms": 1}, "r²SCAN": {"forms": 1}}, "forms": [{"form": "A", "C": {"neighbours_A": {"W": [2.12, 2.14, 2.14, 2.14, 2.14]}, "next_atom_beyond_those_A": 3.44, "Voronoi_volume_A3": 13.2, "from_the_nearest_W_site_A": 1.32, "Bader_charge_e": -1.48}, "over_the_lowest_form_eV": {"r²SCAN": 0.0}}], "lowest_form_over_the_lowest_state_of_C_here_eV": {"r²SCAN": 1.44, "PBEsol": 1.27, "RPBE": 1.24}}, {"defect": "C as an interstitial", "searched": {"PET-MAD": {"starts": 18, "forms": 1, "paths": 8}, "r²SCAN": {"forms": 1, "paths": 1}}, "forms": [{"form": "A", "C": {"neighbours_A": {"W": [1.93, 1.93, 2.2, 2.2, 2.2, 2.2]}, "next_atom_beyond_those_A": 3.55, "Voronoi_volume_A3": 9.3, "Bader_charge_e": -1.72}, "over_the_lowest_form_eV": {"r²SCAN": 0.0}}], "lowest_form_over_the_lowest_state_of_C_here_eV": {"r²SCAN": 0.0, "PBEsol": 0.0, "RPBE": 0.0}, "main_hops": [{"hop": 1, "between_forms": ["A", "A"], "atoms_that_move_A": [["C", 1.58]], "C_at_the_top": {"neighbours_A": {"W": [1.98, 1.98, 1.98, 1.99]}, "next_atom_beyond_those_A": 2.84, "Voronoi_volume_A3": 10.2, "Bader_charge_e": -1.51}, "top_over_its_two_ends_eV": {"r²SCAN": [1.61, 1.61]}, "top_over_the_lowest_form_eV": {"r²SCAN": 1.61}}], "lowest_route_in_any_direction": {"hops_in_a_repeat": 2, "repeat_A": 3.17, "highest_hop": 1, "migration_barrier_eV": {"r²SCAN": 1.61, "PBEsol": 1.56, "RPBE": 1.48}}}], "at_the_boundary": [{"defect": "C on a site", "searched": {"PET-MAD": {"starts": 24, "forms": 10}, "r²SCAN": {"forms": 3}}, "forms": [{"form": "A", "C": {"height_A": 1.36, "neighbours_A": {"W": [2.12, 2.12, 2.15, 2.15, 2.2]}, "next_atom_beyond_those_A": 2.72, "Voronoi_volume_A3": 12.4, "from_the_nearest_W_site_A": 1.26, "Bader_charge_e": -1.52}, "over_the_lowest_form_eV": {"r²SCAN": 0.0}}, {"form": "B", "C": {"height_A": 0.82, "neighbours_A": {"W": [2.03, 2.04, 2.06, 2.06]}, "next_atom_beyond_those_A": 3.43, "Voronoi_volume_A3": 14.2, "from_the_nearest_W_site_A": 1.41, "Bader_charge_e": -1.42}, "over_the_lowest_form_eV": {"r²SCAN": 0.1}}], "lowest_form_over_the_lowest_state_of_C_here_eV": {"r²SCAN": 2.12, "PBEsol": 2.13, "RPBE": 1.88}}, {"defect": "C as an interstitial", "searched": {"PET-MAD": {"starts": 101, "forms": 25, "paths": 130}, "r²SCAN": {"forms": 5, "paths": 5, "further_tops_looked_at": 2}}, "forms": [{"form": "A", "C": {"height_A": 0.0, "neighbours_A": {"W": [2.27, 2.27, 2.36, 2.36, 2.41, 2.41, 2.41, 2.41]}, "next_atom_beyond_those_A": 3.22, "Voronoi_volume_A3": 11.0, "Bader_charge_e": -1.59}, "over_the_lowest_form_eV": {"r²SCAN": 0.0}}, {"form": "B", "C": {"height_A": 1.67, "neighbours_A": {"W": [2.04, 2.08, 2.19, 2.19, 2.19, 2.19]}, "next_atom_beyond_those_A": 3.37, "Voronoi_volume_A3": 10.0, "Bader_charge_e": -1.73}, "over_the_lowest_form_eV": {"r²SCAN": 0.73}}, {"form": "C", "C": {"height_A": 0.66, "neighbours_A": {"W": [1.93, 1.96, 2.22, 2.22, 2.25]}, "next_atom_beyond_those_A": 3.41, "Voronoi_volume_A3": 12.3, "Bader_charge_e": -1.5}, "over_the_lowest_form_eV": {"r²SCAN": 1.16}}, {"form": "D", "C": {"height_A": 1.51, "neighbours_A": {"W": [2.01, 2.05, 2.13, 2.14, 2.17, 2.17]}, "next_atom_beyond_those_A": 3.28, "Voronoi_volume_A3": 9.5, "Bader_charge_e": -1.7}, "over_the_lowest_form_eV": {"r²SCAN": 1.71}}, {"form": "E", "C": {"height_A": 1.64, "neighbours_A": {"W": [1.95, 1.96, 2.12, 2.17, 2.32, 2.44]}, "next_atom_beyond_those_A": 3.42, "Voronoi_volume_A3": 10.0, "Bader_charge_e": -1.68}, "over_the_lowest_form_eV": {"r²SCAN": 2.45}}], "lowest_form_over_the_lowest_state_of_C_here_eV": {"r²SCAN": 0.0, "PBEsol": 0.0, "RPBE": 0.0}, "main_hops": [{"hop": 1, "between_forms": ["A", "C"], "atoms_that_move_A": [["C", 1.72]], "C_at_the_top": {"height_A": 0.41, "neighbours_A": {"W": [1.96, 2.03, 2.14, 2.19]}, "next_atom_beyond_those_A": 2.85, "Voronoi_volume_A3": 12.6, "Bader_charge_e": -1.4}, "top_over_its_two_ends_eV": {"r²SCAN": [1.49, 0.33]}, "top_over_the_lowest_form_eV": {"r²SCAN": 1.49}}, {"hop": 2, "between_forms": ["B", "C"], "atoms_that_move_A": [["C", 2.11]], "C_at_the_top": {"height_A": 1.13, "neighbours_A": {"W": [1.94, 1.98, 2.16, 2.23]}, "next_atom_beyond_those_A": 2.92, "Voronoi_volume_A3": 13.1, "Bader_charge_e": -1.4}, "top_over_its_two_ends_eV": {"r²SCAN": [1.68, 1.25]}, "top_over_the_lowest_form_eV": {"r²SCAN": 2.41}}, {"hop": 3, "between_forms": ["E", "B"], "atoms_that_move_A": [["C", 1.51]], "C_at_the_top": {"height_A": 1.47, "neighbours_A": {"W": [1.97, 1.97, 2.15, 2.18, 2.32]}, "next_atom_beyond_those_A": 2.92, "Voronoi_volume_A3": 10.6, "Bader_charge_e": -1.55}, "top_over_its_two_ends_eV": {"r²SCAN": [0.22, 1.95]}, "top_over_the_lowest_form_eV": {"r²SCAN": 2.67}}, {"hop": 4, "between_forms": ["A", "D"], "atoms_that_move_A": [["C", 3.66]], "C_at_the_top": {"height_A": 1.03, "neighbours_A": {"W": [2.08, 2.09, 2.22, 2.35, 2.58]}, "next_atom_beyond_those_A": 2.69, "Voronoi_volume_A3": 12.2, "Bader_charge_e": -1.37}, "top_over_its_two_ends_eV": {"r²SCAN": [3.09, 1.38]}, "top_over_the_lowest_form_eV": {"r²SCAN": 3.09}}, {"hop": 5, "between_forms": ["E", "D"], "atoms_that_move_A": [["C", 2.3]], "C_at_the_top": {"height_A": 2.06, "neighbours_A": {"W": [1.95, 1.95]}, "next_atom_beyond_those_A": 2.25, "Voronoi_volume_A3": 11.4, "Bader_charge_e": -1.43}, "top_over_its_two_ends_eV": {"r²SCAN": [1.21, 1.96]}, "top_over_the_lowest_form_eV": {"r²SCAN": 3.67}}], "lowest_route_along_[001]": {"hops_in_a_repeat": 2, "repeat_A": {"[001]": 3.17, "[1-50]": 0.0}, "highest_hop": 1, "migration_barrier_eV": {"r²SCAN": 1.49, "PBEsol": 1.56, "RPBE": 1.32}}, "lowest_route_along_[1-50]": {"hops_in_a_repeat": 5, "repeat_A": {"[001]": 4.75, "[1-50]": 8.08}, "highest_hop": 5, "migration_barrier_eV": {"r²SCAN": 3.67, "PBEsol": 3.54, "RPBE": 3.27}}}], "result": {"in the perfect crystal": {"carried_in_r²SCAN_by": "C as an interstitial", "activation_energy_eV": {"r²SCAN": 1.61, "PBEsol": 1.56, "RPBE": 1.48}}, "along [001]": {"carried_in_r²SCAN_by": "C as an interstitial", "activation_energy_eV": {"r²SCAN": 1.49, "PBEsol": 1.56, "RPBE": 1.32}}, "along [1-50]": {"carried_in_r²SCAN_by": "C as an interstitial", "activation_energy_eV": {"r²SCAN": 3.67, "PBEsol": 3.54, "RPBE": 3.27}}, "segregation_energy_eV_negative_if_bound": {"r²SCAN": -3.12, "PBEsol": -3.06, "RPBE": -2.76}, "easiest_top_over_the_lowest_state_in_the_perfect_crystal_eV": {"r²SCAN": -1.63, "PBEsol": -1.5, "RPBE": -1.44}, "easiest_direction_less_the_perfect_crystal_eV": {"r²SCAN": -0.12, "PBEsol": 0.0, "RPBE": -0.16}, "agreement": "In r²SCAN and RPBE the activation energy is lower along the boundary. In PBEsol the difference is within 0.05 eV of zero. They span 0.16 eV, or 100% of the largest.", "with_the_segregation_energy_counted": {"about": "That difference plus the segregation energy is the change in the activation energy of the flux of C, while it's dilute and in equilibrium with the perfect crystal. A strongly bound one soon fills its sites, and then gains less.", "easiest_direction_less_the_perfect_crystal_eV": {"r²SCAN": -3.24, "PBEsol": -3.06, "RPBE": -2.92}, "agreement": "The methods agree on the sign. In r²SCAN, PBEsol and RPBE that flux has a lower activation energy along the boundary. They span 0.32 eV, or 10% of the largest."}, "log10_rates": {"about": "The common logarithm of (kT/h) exp(−E/kT), per second, with that activation energy as E. The prefactor is assumed, and entropies and correlation are left out, so it may be off by a few powers of ten.", "at_100_C": {"easiest direction": {"r²SCAN": -7.2, "PBEsol": -8.2, "RPBE": -4.9, "spread": 3.3}, "perfect crystal": {"r²SCAN": -8.9, "PBEsol": -8.2, "RPBE": -7.1, "spread": 1.8}}, "at_400_C": {"easiest direction": {"r²SCAN": 2.0, "PBEsol": 1.5, "RPBE": 3.3, "spread": 1.8}, "perfect crystal": {"r²SCAN": 1.1, "PBEsol": 1.5, "RPBE": 2.1, "spread": 1.0}}}}, "structures": {"of": "C as an interstitial, at the boundary, relaxed in r²SCAN", "cell_A": [[4.7535, 8.0794, 0.0], [-4.7535, 8.0794, 0.0], [0.0, 0.0, 26.6364]], "boundary_at_z_A": 13.32, "symbols": "W W W W W W W W W W W W W W W W W W W W W W W W W W W W W W W W W W W W W W W W W W W W W W W W W W W W W W W W W W W W W W W W W W W W W W W W W W W W W W W W W W W W W W W W W W W W W W W W W W W W W W W W W W W W W W W W W W W W W W W W W W W W W W C", "lowest_form_A": [[2.38, 2.79, 0.0], [-0.79, 6.0, 0.0], [0.79, 7.83, 1.28], [0.79, 4.61, 1.63], [0.79, 4.61, 25.01], [0.79, 7.83, 25.35], [0.79, 10.87, 0.0], [-2.38, 14.08, 0.0], [-0.79, 15.91, 1.28], [-0.79, 12.69, 1.63], [-0.79, 12.69, 25.01], [-0.79, 15.91, 25.35], [3.96, 10.87, 0.0], [0.79, 14.08, 0.0], [2.38, 15.91, 1.28], [2.38, 12.69, 1.63], [2.38, 12.69, 25.01], [2.38, 15.91, 25.35], [0.79, 1.62, 2.25], [-0.79, 6.51, 3.0], [2.38, 3.42, 3.51], [2.38, 0.33, 4.21], [0.79, 5.27, 4.79], [0.79, 2.18, 5.39], [-0.79, 7.14, 6.04], [-0.79, 4.04, 6.65], [2.38, 0.93, 7.27], [0.79, 5.9, 7.91], [0.79, 2.81, 8.51], [-0.79, 7.75, 9.11], [-0.79, 4.66, 9.8], [2.38, 1.57, 10.31], [0.79, 6.46, 11.05], [0.79, 3.47, 11.68], [0.81, 0.24, 12.04], [-0.8, 5.37, 13.32], [2.38, 2.14, 13.32], [0.82, 0.24, 14.6], [0.79, 3.47, 14.96], [0.8, 6.46, 15.58], [2.38, 1.57, 16.32], [-0.79, 4.66, 16.84], [-0.79, 7.75, 17.53], [0.79, 2.81, 18.12], [0.8, 5.9, 18.72], [2.38, 0.93, 19.37], [-0.79, 4.04, 19.98], [-0.79, 7.14, 20.59], [0.79, 2.18, 21.24], [0.79, 5.27, 21.84], [2.38, 0.33, 22.43], [2.38, 3.42, 23.13], [-0.79, 6.51, 23.64], [0.79, 1.62, 24.39], [-0.79, 9.7, 2.25], [-2.38, 14.58, 3.0], [0.79, 11.5, 3.5], [0.79, 8.41, 4.21], [-0.79, 13.35, 4.79], [-0.79, 10.26, 5.39], [-2.38, 15.22, 6.04], [-2.38, 12.12, 6.65], [0.79, 9.01, 7.27], [-0.79, 13.98, 7.91], [-0.79, 10.88, 8.51], [-2.38, 15.83, 9.1], [-2.38, 12.74, 9.8], [0.79, 9.65, 10.31], [-0.79, 14.54, 11.05], [-0.79, 11.55, 11.68], [-0.82, 8.32, 12.04], [-2.38, 13.37, 13.32], [0.78, 10.17, 13.32], [-0.81, 8.32, 14.6], [-0.79, 11.55, 14.96], [-0.79, 14.54, 15.58], [0.8, 9.65, 16.32], [-2.38, 12.74, 16.84], [-2.38, 15.82, 17.54], [-0.79, 10.89, 18.12], [-0.79, 13.98, 18.72], [0.79, 9.01, 19.37], [-2.38, 12.12, 19.98], [-2.38, 15.22, 20.6], [-0.79, 10.26, 21.24], [-0.79, 13.35, 21.84], [0.79, 8.41, 22.43], [0.79, 11.5, 23.13], [-2.38, 14.58, 23.64], [-0.79, 9.7, 24.39], [2.38, 9.7, 2.25], [0.79, 14.59, 3.0], [3.96, 11.5, 3.5], [3.96, 8.41, 4.21], [2.38, 13.35, 4.79], [2.38, 10.26, 5.39], [0.79, 15.22, 6.04], [0.79, 12.12, 6.65], [3.96, 9.01, 7.27], [2.38, 13.97, 7.91], [2.38, 10.88, 8.51], [0.79, 15.83, 9.1], [0.79, 12.74, 9.8], [3.96, 9.65, 10.31], [2.38, 14.52, 11.03], [2.38, 11.56, 11.68], [2.37, 8.34, 12.03], [0.8, 13.45, 13.33], [3.97, 10.17, 13.32], [2.38, 8.34, 14.6], [2.38, 11.56, 14.96], [2.38, 14.52, 15.61], [3.96, 9.65, 16.32], [0.79, 12.74, 16.84], [0.79, 15.83, 17.53], [2.38, 10.88, 18.12], [2.38, 13.97, 18.73], [3.96, 9.01, 19.37], [0.79, 12.12, 19.98], [0.79, 15.22, 20.59], [2.38, 10.26, 21.24], [2.38, 13.35, 21.85], [3.96, 8.41, 22.43], [3.96, 11.5, 23.13], [0.79, 14.59, 23.64], [2.38, 9.7, 24.39], [2.38, -1.08, 13.32]], "top_of_the_easiest_route_A": [[2.38, 2.79, 0.0], [-0.79, 6.0, 0.0], [0.79, 7.83, 1.28], [0.79, 4.61, 1.63], [0.79, 4.61, 25.01], [0.79, 7.83, 25.35], [0.79, 10.87, 0.0], [-2.38, 14.08, 0.0], [-0.79, 15.91, 1.28], [-0.79, 12.69, 1.63], [-0.79, 12.69, 25.01], [-0.79, 15.91, 25.35], [3.96, 10.87, 0.0], [0.79, 14.08, 0.0], [2.38, 15.91, 1.28], [2.38, 12.69, 1.63], [2.38, 12.69, 25.01], [2.38, 15.91, 25.35], [0.79, 1.62, 2.24], [-0.79, 6.5, 3.0], [2.38, 3.41, 3.5], [2.38, 0.32, 4.21], [0.8, 5.25, 4.78], [0.8, 2.16, 5.38], [-0.79, 7.12, 6.04], [-0.79, 4.01, 6.64], [2.38, 0.9, 7.26], [0.8, 5.86, 7.9], [0.8, 2.76, 8.5], [-0.78, 7.71, 9.11], [-0.78, 4.61, 9.78], [2.4, 1.52, 10.32], [0.82, 6.41, 11.01], [0.82, 3.39, 11.61], [0.78, 0.2, 12.03], [-0.76, 5.15, 13.08], [2.36, 2.1, 13.3], [0.8, 0.3, 14.61], [0.78, 3.52, 14.92], [0.77, 6.5, 15.58], [2.35, 1.65, 16.37], [-0.8, 4.69, 16.85], [-0.8, 7.79, 17.55], [0.78, 2.85, 18.13], [0.79, 5.93, 18.73], [2.37, 0.96, 19.38], [-0.79, 4.07, 19.99], [-0.8, 7.17, 20.6], [0.79, 2.21, 21.25], [0.79, 5.29, 21.85], [2.38, 0.35, 22.43], [2.38, 3.43, 23.13], [-0.79, 6.52, 23.64], [0.79, 1.63, 24.39], [-0.79, 9.7, 2.24], [-2.38, 14.58, 3.0], [0.79, 11.49, 3.5], [0.8, 8.4, 4.2], [-0.79, 13.33, 4.79], [-0.79, 10.24, 5.39], [-2.37, 15.2, 6.03], [-2.37, 12.09, 6.65], [0.8, 8.98, 7.26], [-0.79, 13.94, 7.9], [-0.79, 10.84, 8.51], [-2.37, 15.79, 9.09], [-2.36, 12.7, 9.78], [0.79, 9.6, 10.31], [-0.79, 14.5, 11.04], [-0.78, 11.52, 11.67], [-0.79, 8.22, 12.09], [-2.38, 13.38, 13.32], [0.8, 10.15, 13.31], [-0.8, 8.57, 14.73], [-0.79, 11.62, 14.93], [-0.78, 14.58, 15.58], [0.83, 9.73, 16.37], [-2.39, 12.79, 16.82], [-2.38, 15.86, 17.54], [-0.8, 10.93, 18.14], [-0.8, 14.0, 18.72], [0.79, 9.04, 19.38], [-2.38, 12.15, 19.99], [-2.38, 15.25, 20.6], [-0.8, 10.29, 21.25], [-0.79, 13.37, 21.85], [0.79, 8.43, 22.43], [0.79, 11.51, 23.14], [-2.38, 14.6, 23.64], [-0.8, 9.71, 24.39], [2.38, 9.7, 2.24], [0.79, 14.58, 3.0], [3.96, 11.49, 3.5], [3.96, 8.4, 4.2], [2.38, 13.33, 4.79], [2.38, 10.24, 5.39], [0.8, 15.2, 6.03], [0.8, 12.09, 6.65], [3.97, 8.98, 7.26], [2.38, 13.94, 7.9], [2.38, 10.84, 8.51], [0.8, 15.79, 9.09], [0.79, 12.7, 9.78], [3.97, 9.6, 10.3], [2.36, 14.5, 11.02], [2.37, 11.5, 11.64], [2.38, 8.28, 12.03], [0.77, 13.37, 13.34], [3.96, 10.14, 13.3], [2.35, 8.36, 14.61], [2.37, 11.57, 14.95], [2.4, 14.56, 15.59], [3.96, 9.69, 16.32], [0.78, 12.77, 16.84], [0.79, 15.86, 17.55], [2.38, 10.92, 18.14], [2.37, 14.0, 18.73], [3.96, 9.04, 19.38], [0.79, 12.15, 19.99], [0.79, 15.25, 20.6], [2.37, 10.28, 21.25], [2.38, 13.37, 21.85], [3.96, 8.43, 22.43], [3.96, 11.51, 23.14], [0.79, 14.6, 23.64], [2.37, 9.71, 24.39], [3.39, -1.18, 13.73]]}, "run_times": ["search for forms and paths on the learned potential PET-MAD, 11 runs (126 to 129 atoms): 1 to 238 s each on 8 vCPUs (AMD EPYC, AMD EPYC 9755, Intel Xeon).", "search for forms and paths on the learned potential PET-MAD, 2 runs (126 to 127 atoms): 17 to 1,148 s each on 16 vCPUs (AMD EPYC, AMD EPYC 9755).", "force constants on the learned potential PET-MAD, from which DFT's optimiser starts, 5 runs (126 to 127 atoms): 28 to 162 s each on 8 vCPUs (AMD EPYC, AMD EPYC 9755, Intel Xeon).", "r²SCAN relaxations of forms, paths and saddles in the DFT code, 6 runs (126 to 127 atoms): 12 to 106 s each on one H100.", "r²SCAN single point, with a search for lower electronic states, in the DFT code, 14 runs (126 to 129 atoms): 33 to 51 s each on one H100.", "PBEsol stresses of the perfect crystal, for its lattice, in the DFT code (1 atoms): 4 s on 16 vCPUs (AMD EPYC).", "PBEsol single point, with a search for lower electronic states, in the DFT code, 6 runs (126 to 127 atoms): 22 to 30 s each on one H100.", "RPBE stresses of the perfect crystal, for its lattice, in the DFT code (1 atoms): 5 s on 16 vCPUs (AMD EPYC).", "RPBE single point, with a search for lower electronic states, in the DFT code, 6 runs (126 to 127 atoms): 21 to 37 s each on one H100.", "r²SCAN relaxations of forms, paths and saddles in the DFT code, 3 runs (128 to 129 atoms): 178 to 253 s each on 8 vCPUs (AMD EPYC).", "r²SCAN single point, with a search for lower electronic states, in the DFT code, 2 runs (128 atoms): 259 to 277 s each on 16 vCPUs (AMD EPYC).", "PBEsol single point, with a search for lower electronic states, in the DFT code, 3 runs (128 to 129 atoms): 14 to 18 s each on one H200.", "RPBE single point, with a search for lower electronic states, in the DFT code, 3 runs (128 to 129 atoms): 14 to 17 s each on one H200.", "r²SCAN single point, with a search for lower electronic states, in the DFT code (129 atoms): 34 s on one H200.", "PBEsol single point, with a search for lower electronic states, in the DFT code (128 atoms): 101 s on 16 vCPUs (AMD EPYC).", "RPBE single point, with a search for lower electronic states, in the DFT code (128 atoms): 89 s on 16 vCPUs (AMD EPYC)."]}